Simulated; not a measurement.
{"material": "amorphous In₁₉Se₈₁", "nominal_atomic_percent": {"In": 19.0, "Se": 81.0}, "how_its_cells_were_made": "A learned potential (a NEP) cooled 6 melts of about 100 atoms (starting temperature 1200 K) at 0.7 K/ps, under 0.3 GPa, and another, PET-MAD, annealed them. VASP, in r²SCAN+rVV10 without spin, then relaxed each glass's atoms and volume at 0 K. The melts were cooled under a load, which was chosen to bring six trial glasses near their measured densities. So fast a quench leaves more disorder than a real glass has, and the composition may really crystallise or unmix.", "cell": "Number 1 of 6. One cell's values scatter about the glass's.", "atoms_in_the_cell": {"In": 20, "Se": 84}, "structure": {"method": "A learned potential's quench, last relaxed in r²SCAN+rVV10 by our DFT code.", "cubic_cell_side_angstrom": 14.506, "positions_angstrom": {"In": [[3.72, 4.45, 3.58], [7.5, 11.6, 2.84], [10.6, 4.4, 5.96], [5.67, 8.85, 9.41], [8.86, 11.57, 7.46], [0.29, 14.36, 6.04], [11.7, 14.29, 8.56], [5.49, 5.5, 0.15], [12.68, 2.47, 3.16], [8.3, 6.67, 7.62], [8.65, 14.21, 10.72], [14.36, 6.14, 4.53], [7.32, 3.75, 4.64], [10.86, 13.28, 3.9], [8.51, 3.56, 13.64], [10.26, 3.39, 9.85], [2.2, 6.87, 1.23], [10.3, 9.26, 3.62], [7.3, 5.85, 11.15], [6.71, 9.12, 5.27]], "Se": [[1.87, 3.53, 14.13], [7.11, 2.61, 2.28], [10.52, 1.15, 11.85], [12.7, 2.56, 0.56], [5.47, 13.9, 12.41], [12.24, 7.4, 3.12], [11.79, 6.04, 1.24], [8.85, 7.22, 14.46], [0.93, 13.43, 14.0], [0.05, 0.55, 3.07], [0.47, 13.8, 8.71], [12.19, 11.13, 6.8], [12.24, 10.88, 4.41], [0.6, 8.67, 4.56], [12.27, 7.29, 10.89], [6.41, 1.02, 10.97], [8.09, 2.61, 8.59], [14.18, 6.89, 9.61], [4.69, 6.84, 10.94], [2.63, 7.87, 5.46], [1.92, 9.39, 0.8], [6.87, 4.63, 8.73], [3.61, 3.47, 9.35], [12.45, 2.05, 9.49], [4.89, 3.07, 1.57], [9.17, 9.18, 6.33], [1.16, 4.89, 2.61], [2.75, 1.99, 12.61], [5.23, 11.2, 4.61], [10.15, 10.85, 9.96], [5.65, 7.52, 6.97], [14.12, 10.16, 0.94], [8.46, 12.85, 5.0], [12.03, 8.86, 7.44], [1.71, 2.07, 6.16], [1.81, 5.88, 6.39], [11.52, 0.54, 0.72], [2.7, 1.79, 4.1], [8.78, 5.94, 4.92], [9.81, 4.99, 11.87], [7.82, 8.94, 2.86], [5.94, 0.24, 0.05], [11.02, 10.43, 1.24], [8.21, 8.08, 9.91], [10.76, 5.59, 8.22], [5.9, 11.74, 0.75], [6.2, 11.1, 7.94], [5.75, 13.09, 9.23], [9.32, 2.11, 5.52], [9.77, 12.41, 1.46], [5.17, 1.23, 6.72], [2.75, 9.01, 8.95], [13.04, 13.53, 2.15], [6.76, 7.66, 13.43], [4.61, 6.71, 2.38], [5.42, 10.31, 11.81], [8.68, 11.76, 11.58], [8.29, 5.21, 1.17], [10.18, 1.5, 3.25], [3.22, 10.93, 11.97], [3.66, 10.22, 3.07], [1.93, 9.13, 11.14], [3.03, 12.6, 0.4], [5.1, 4.32, 5.72], [4.73, 0.47, 4.61], [9.07, 1.06, 13.82], [2.86, 5.61, 13.46], [9.1, 14.14, 8.16], [3.75, 0.32, 0.99], [14.32, 11.46, 13.49], [4.04, 14.24, 8.17], [1.81, 2.53, 10.52], [12.97, 8.3, 12.9], [6.13, 3.9, 12.64], [13.57, 6.47, 14.28], [2.56, 11.34, 6.8], [5.06, 9.58, 1.25], [12.21, 14.5, 5.99], [14.36, 8.6, 7.97], [13.06, 3.92, 5.29], [1.16, 11.56, 8.69], [3.23, 5.79, 9.35], [12.17, 12.1, 9.93], [1.44, 12.27, 4.99]]}}, "density": {"method": "The volume that VASP's r²SCAN+rVV10 gave after the learned potential's quench.", "known_error": "It was about 4% under the measured density in 32 chalcogenide glasses and films.", "g_per_cm3": 4.86}, "thermal_conductivity": {"method": "Calculated by the harmonic theory of Allen and Feldman, in r²SCAN+rVV10 without spin, by our plane-wave PAW DFT code. That relaxed the cell's atoms again at its volume, to 0.003 eV/Å, and found its force constants by perturbation theory, at 300 eV and Γ. They were interpolated to 4×4×4 wavevectors. The long-ranged forces of the Born charges are left out in this cell, where the filled and empty levels at that k-point, which may be a defect's, lie within 0.5 eV, and the levels there are smeared by 0.05 eV. A mode's diffusivity sums its couplings to the others by the heat flux, and we gave that sum's delta function a Gaussian's standard deviation of 0.36 meV, which is four spacings of the lower half of the modes. The modes have Bose–Einstein statistics, and the structure is frozen at every temperature. Anharmonicity, the long free paths of sound waves, any electrons' heat and a film's interfaces are left out.", "known_error": "It usually reads low, and it failed its check on changes. For about 35 chalcogenide glasses and films at room temperature, it gave a median of about 0.75 of the measured value, and 0.6 to 1.15 for eight in ten. Most bulk selenides read about 0.7, as did Ge₂Sb₂Te₅, the best-measured film, while one laboratory's films and two Te-rich glasses mostly read high. It followed the changes among bulk Ge–Ga–Se glasses, but among like tellurides it did worse than assuming none. Other temperatures are unchecked, and many such glasses soften or crystallise below 600 K.", "at_300_k_w_per_m_k": 0.147, "along_x_y_and_z_at_300_k_w_per_m_k": [0.134, 0.157, 0.151], "by_temperature_w_per_m_k": {"100 K": 0.134, "150 K": 0.142, "200 K": 0.145, "250 K": 0.146, "300 K": 0.147, "400 K": 0.148, "500 K": 0.148, "600 K": 0.149}}, "run_times": ["r²SCAN+rVV10 relaxation, perturbation theory and Allen–Feldman sums in our DFT code (104 atoms): 1,176 s on 16 vCPUs (AMD EPYC)."]}